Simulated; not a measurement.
{"formula": "MnO2", "space_group": "Pnma", "property": "phonon spectrum", "method": {"name": "harmonic phonons by finite displacements in r²SCAN+U", "program": "The DFT code for the forces and phonopy 4.13 for the interpolation, with our own scripts for the force constants and sums", "known_error": "In our tests of r²SCAN on magnetic insulators, mostly with a U, the highest optical frequency at Γ, without any longitudinal shift, was typically 1% from the measured one and at worst 35% (17 crystals), and the entropy, which lacks the spins' part, up to 22% too low (4)."}, "notes": ["The force constants are from frozen waves at 9 distinct wavevectors, on a superlattice that is at least 10 Å across.", "The LO–TO splitting is from Born charges and ε∞ found by perturbation theory with PBEsol+U, on the crystal as relaxed in PBEsol+U, with a U of 3.9 eV on Mn, so the longitudinal modes and the highest frequency are less sure than the rest.", "The sums over the modes are given whether or not the crystal survives to each temperature, and leave out anharmonicity, thermal expansion and the spins' part.", "An instability between the calculated wavevectors could be missed, as could a weak one to a uniform strain.", "The Debye temperature is that of a Debye spectrum with the same mean frequency, and can lie far from the usual one, which rests on the sound waves.", "The dispersion's lines are in the reciprocal axes of the conventional cell, and run from Γ up to the wave that doubles the primitive cell. A point with * is interpolated, which is least sure for the lowest branches, and can make a real mode imaginary. At ζ = 0 the longitudinal modes have their shift for that direction.", "Wavevectors q are in the reciprocal axes of the conventional cell.", "The remaining notes are on the crystal's structure and ground state.", "In our tests on oxides, the gap in r²SCAN with a U missed measured ones by 0.5 eV on average, and was about as often too wide as too narrow.", "r²SCAN+U can choose the wrong magnetic order, or give one to a crystal that really has none."], "values": {"has_imaginary_modes": false, "highest_frequency_cm-1": 814, "optical_frequencies_at_gamma_cm-1": [58, 171, 194, 240, 254, 257, 280, 281, 297, 323, 383, 404, 421, 479, 491, 498, 508, 519, 527, 538, 539, 545, 545, 547, 557, 597, 610, 611, 668, 678, 682, 736, 813], "frequencies_at_zone_boundary_cm-1": {"q = (1/2, 0, 0)": [57, 57, 98, 98, 151, 151, 237, 237, 239, 239, 317, 317, 369, 369, 411, 411, 484, 484, 511, 511, 536, 536, 541, 541, 542, 542, 572, 572, 610, 610, 664, 664, 680, 680, 811, 811], "q = (1/2, 0, 1/2)": [88, 88, 125, 125, 218, 218, 229, 229, 241, 241, 300, 300, 335, 335, 426, 426, 490, 490, 511, 511, 530, 530, 532, 532, 542, 542, 547, 547, 598, 598, 618, 618, 730, 730, 773, 773], "q = (0, 0, 1/2)": [125, 125, 143, 143, 174, 174, 229, 229, 235, 235, 293, 293, 368, 368, 401, 401, 490, 490, 513, 513, 525, 525, 528, 528, 543, 543, 555, 555, 599, 599, 620, 620, 724, 724, 780, 780], "q = (0, 1/2, 1/2)": [214, 214, 233, 233, 272, 272, 296, 296, 317, 317, 319, 319, 419, 419, 423, 423, 500, 500, 501, 501, 521, 521, 522, 522, 544, 544, 575, 575, 600, 600, 619, 619, 675, 675, 704, 704], "q = (1/2, 1/2, 1/2)": [222, 222, 222, 222, 289, 289, 289, 289, 317, 317, 317, 317, 424, 424, 424, 424, 486, 486, 486, 486, 528, 528, 528, 528, 560, 560, 560, 560, 611, 611, 611, 611, 690, 690, 690, 690], "q = (0, 1/2, 0)": [246, 246, 248, 248, 261, 261, 287, 287, 310, 310, 322, 322, 420, 420, 428, 428, 484, 484, 494, 494, 509, 509, 537, 537, 565, 565, 567, 567, 602, 602, 605, 605, 675, 675, 707, 707], "q = (1/2, 1/2, 0)": [247, 247, 247, 247, 278, 278, 278, 278, 311, 311, 311, 311, 422, 422, 422, 422, 500, 500, 500, 500, 515, 515, 515, 515, 566, 566, 566, 566, 604, 604, 604, 604, 691, 691, 691, 691]}, "dispersion_cm-1": {"(ζ, 0, 0)": {"ζ = 0": [0, 0, 0, 58, 171, 194, 240, 257, 257, 280, 281, 297, 323, 397, 404, 421, 479, 491, 508, 519, 527, 538, 539, 545, 545, 547, 557, 578, 610, 611, 644, 668, 678, 682, 796, 813], "ζ = 1/4*": [36, 50, 54, 83, 141, 216, 216, 241, 247, 253, 307, 316, 337, 389, 406, 418, 480, 489, 509, 515, 531, 538, 539, 542, 544, 544, 563, 577, 610, 611, 652, 668, 678, 681, 802, 814], "ζ = 1/2": [57, 57, 98, 98, 151, 151, 237, 237, 239, 239, 317, 317, 369, 369, 411, 411, 484, 484, 511, 511, 536, 536, 541, 541, 542, 542, 572, 572, 610, 610, 664, 664, 680, 680, 811, 811]}, "(0, ζ, 0)": {"ζ = 0": [0, 0, 0, 58, 171, 194, 240, 254, 257, 280, 281, 297, 323, 383, 404, 421, 479, 498, 508, 508, 527, 538, 539, 545, 545, 547, 557, 597, 610, 611, 668, 678, 682, 691, 736, 813], "ζ = 1/4*": [127, 157, 163, 221, 239, 242, 265, 271, 289, 294, 337, 364, 372, 375, 377, 393, 477, 487, 499, 522, 524, 527, 531, 546, 555, 565, 570, 584, 586, 599, 651, 655, 669, 713, 718, 739], "ζ = 1/2": [246, 246, 248, 248, 261, 261, 287, 287, 310, 310, 322, 322, 420, 420, 428, 428, 484, 484, 494, 494, 509, 509, 537, 537, 565, 565, 567, 567, 602, 602, 605, 605, 675, 675, 707, 707]}, "(0, 0, ζ)": {"ζ = 0": [0, 0, 0, 58, 171, 194, 240, 254, 257, 281, 286, 297, 323, 383, 404, 421, 479, 491, 498, 508, 519, 527, 538, 539, 545, 545, 547, 571, 597, 610, 611, 668, 678, 736, 761, 813], "ζ = 1/4*": [65, 79, 98, 126, 162, 201, 222, 228, 252, 264, 289, 304, 342, 376, 401, 418, 476, 494, 502, 508, 515, 523, 537, 544, 546, 548, 549, 567, 594, 602, 619, 633, 706, 733, 767, 799], "ζ = 1/2": [125, 125, 143, 143, 174, 174, 229, 229, 235, 235, 293, 293, 368, 368, 401, 401, 490, 490, 513, 513, 525, 525, 528, 528, 543, 543, 555, 555, 599, 599, 620, 620, 724, 724, 780, 780]}}, "density_of_states": {"bin_width_cm-1": 50, "percent_of_modes": [0, 1, 3, 4, 8, 10, 7, 6, 5, 7, 17, 12, 8, 4, 6, 2, 0]}, "mean_frequency_cm-1": 449, "mean_frequency_by_element_cm-1": {"Mn": 342, "O": 502}, "debye_temperature_of_the_mean_frequency_K": 861, "widest_gap_cm-1": 33, "branch_groups": [{"branches": 16, "range_cm-1": [0, 440], "kinetic_energy_percent": {"Mn": 58, "O": 42}}, {"branches": 20, "range_cm-1": [473, 814], "kinetic_energy_percent": {"O": 87, "Mn": 13}}], "zero_point_energy_meV_per_atom": 83.4, "vibrational_free_energy_meV_per_atom": {"50 K": 83, "100 K": 83, "200 K": 78, "298 K": 68, "600 K": 5, "1000 K": -133}, "vibrational_entropy_J_per_K_mol_atoms": {"50 K": 0.3, "100 K": 1.8, "200 K": 7.1, "298 K": 12.9, "600 K": 26.9, "1000 K": 38.8}, "isochoric_heat_capacity_J_per_K_mol_atoms": {"50 K": 0.9, "100 K": 4.1, "200 K": 11.8, "298 K": 16.9, "600 K": 22.4, "1000 K": 24.0}, "isochoric_specific_heat_at_298_K_J_per_g_K": 0.584, "mean_on_site_force_constant_N_per_m": {"Mn": 454, "O": 261}, "rms_displacement_along_one_axis_at_298_K_Å": {"Mn": 0.053, "O": 0.067}, "rms_displacement_along_one_axis_at_0_K_Å": {"Mn": 0.034, "O": 0.05}, "rms_displacement_by_axis_at_298_K_Å": {"Mn": {"a": 0.051, "b": 0.048, "c": 0.061}, "O": {"a": 0.067, "b": 0.06, "c": 0.072}}}, "measured": ["Measured on MnO2 (pyrolusite, P42/mnm): heat capacity 54.14 J/(mol K), or 18.05 J/(K·mol of atoms) (298 K).", "Measured on MnO2 (pyrolusite, P42/mnm): heat capacity 54.4 J/(mol K).", "Measured on MnO2 (phase not stated): heat capacity 54.14 J/(mol K) (298 K).", "Measured on MnO2 (lambda, delithiated spinel, Fd-3m): highest zone-centre phonon 640 cm⁻¹ (powder, ex situ Raman mapping).", "Measured on MnO2 (Braunstein): standard entropy 53 J/(mol K) (298 K).", "Measured on MnO2 (P42/mnm): standard entropy 53.1 J/(mol K), or 17.7 J/(K·mol of atoms) (298.15 K, evaluated compilation).", "Measured on MnO2 (P42/mnm): standard entropy 53.1 J/(mol K) (298.15 K, evaluated compilation)."], "structure": {"cell": {"a": 9.24, "b": 2.863, "c": 4.52}, "sites": [["Mn", "4c", 0.1347, 0.25, 0.0285], ["O", "4c", 0.28, 0.25, 0.3211], ["O", "4c", 0.4655, 0.25, 0.7145]], "relaxed_in": "r²SCAN+U (U = 1.7 eV on Mn)", "starting_structure": "a measured one from the Crystallography Open Database"}, "ground_state": {"method": "r²SCAN+U", "program": "dft", "energy_above_hull_meV_per_atom": 0, "magnetic_order": "antiferromagnetic"}, "notes_on_the_results": {"notes": ["The optical frequencies at Γ are without the shift of the longitudinal modes, which takes none above the highest.", "The zone's boundary is listed only where a wave doubles the cell. The softest mode there has 57% of its kinetic energy on Mn and 43% on O, and moves the atoms mostly along c. O moves furthest.", "The forces are those of its calculated antiferromagnetic order at 0 K."]}, "run_times": {"this_property": ["r²SCAN+U single point (12 atoms, 192 k-points, spin-polarised): 31 s on 4 vCPUs (AMD EPYC).", "r²SCAN+U single point, 68 runs (spin-polarised): from 13 s (12 atoms, 192 k-points) to 2.8 min (48 atoms, 48 k-points) on 16 vCPUs (AMD EPYC), summing to 57 min.", "PBEsol+U single point, 2 runs (12 atoms, spin-polarised): 9 s (80 k-points) and 26 s (324 k-points) on 4 vCPUs (AMD EPYC).", "PBEsol+U relaxation (12 atoms, 80 k-points, spin-polarised, 8 steps): 19 s on 4 vCPUs (AMD EPYC).", "PBEsol+U single point with band energies (12 atoms, 324 k-points, bands at 158 k-points, spin-polarised): 15 s on 16 vCPUs (AMD EPYC).", "PBEsol+U single point with band energies (12 atoms, 324 k-points, bands at 6 k-points, spin-polarised): 18 s on 4 vCPUs (AMD EPYC).", "PBEsol+U DFPT permittivity and Born charges with their ground state (12 atoms, 150 k-points, 240-point k-mesh for the field's response in a reduced basis, 448-point k-mesh for the sum of the electric susceptibility, spin-polarised): 3.8 min on 16 vCPUs (AMD EPYC).", "phonopy, phonon spectrum and thermal properties from given force constants (12 atoms): 2 s on 4 vCPUs (AMD EPYC).", "phonopy, phonon density of states from given force constants (12 atoms): 2 s on 4 vCPUs (AMD EPYC).", "phonopy, phonon dispersion from given force constants (12 atoms): 2 s on 4 vCPUs (AMD EPYC).", "Together these used 16 vCPU-hours."]}}